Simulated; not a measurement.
{"formula": "Y3ScMg4", "space_group": "P4/mmm", "property": "orbital make-up of the electronic states", "method": {"name": "r²SCAN, with Löwdin's projections of the states", "program": "our DFT code", "known_error": "In our tests on 61 crystals, our DFT code and VASP agreed within 0.05 eV on a centre and 1 point on a share nine times in ten, but another choice of orbitals often changes a share by 10 to 60% of itself, and typically moves a centre by 0.1 eV, or by 0.3 for an early metal's d and 0.7 for a metal's p."}, "notes": ["Our DFT code projects the states on free atoms' orbitals, made orthogonal by Löwdin's method, and our own script averages over energy, so counts and shares are approximate.", "A shell's centre is the mean energy of the middle 80% of its filled states, over all its element's atoms, and its marks are the means around their 10% and 90% points. Its count includes its share of the bonds, so a formally empty shell has one too.", "Energies are from the Fermi level, and states are counted down to −17 eV. A shell may have gaps between its marks, so its centre is a mean and needn't be a level. Weight in a distant band can pull a mark far out, and the centre too.", "Densities of states are of both spins, and are converged to about 5%, except beside narrow peaks and in dips. Those at the Fermi level are averaged over about 0.1 eV, so beside a steep edge they take in its tail.", "The rest of the states lies in shells that aren't named, such as most elements' outer s, or in no orbital, as between the atoms. Most metals' empty p shells aren't projected on, so their neighbours' counts and shares take in part of that weight.", "The d shells of Y and Sc are wide enough to take in part of the neighbours' states, so their weight in the filled states and at the Fermi level can be too high."], "caution": "The crystal's structure or ground state is in some doubt; see the notes after the results.", "structure": {"cell": {"a": 3.736, "c": 15.262}, "sites": [["Y", "1a", 0, 0, 0], ["Y", "2g", 0, 0, 0.2577], ["Sc", "1b", 0, 0, 0.5], ["Mg", "2h", 0.5, 0.5, 0.1288], ["Mg", "2h", 0.5, 0.5, 0.3882]], "relaxed_in": "r²SCAN", "starting_structure": "a calculated one from the Alexandria database"}, "values": {"filled_shells": {"Y 4d": {"electrons_per_atom": 2.5, "centre_eV": -1.09, "lower_mark_eV": -2.7, "upper_mark_eV": -0.2}, "Sc 3d": {"electrons_per_atom": 2.0, "centre_eV": -0.87, "lower_mark_eV": -2.5, "upper_mark_eV": -0.1}}, "states_at_the_fermi_level_per_eV_per_atom": 0.9, "mean_states_per_eV_per_atom_in_ranges_from_the_fermi_level": {"−1.5 to 0 eV": 0.84, "−0.3 to 0 eV": 1.13, "0 to 0.3 eV": 0.92, "0 to 1.5 eV": 0.85}, "shares_at_the_fermi_level_percent": {"Y 4d": 53, "Sc 3d": 20, "the rest": 27}, "states_at_the_fermi_level_per_eV_per_atom_of_its_element": {"Y 4d": 1.27, "Sc 3d": 1.46}}, "ground_state": {"method": "r²SCAN", "program": "our DFT code", "energy_above_hull_meV_per_atom": 7, "magnetic_order": "ferromagnetic", "kind_of_order_is_decided_in_this_method": false}, "notes_on_the_results": {"notes": ["Within 1.5 eV of the Fermi level the density of states, per eV and atom and averaged over about 0.1 eV, is highest (1.29) at the upper end of that range. Within 1.5 eV of the Fermi level it is lowest (0.43) at the lower end of that range.", "The remaining notes are on the crystal's structure and ground state.", "The magnetic order is undecided, since the lowest states are too close to rank with confidence. DFT often gives a metal weak moments that the real one lacks, so this one's may not be real."]}, "run_times": {"this_property": ["Our DFT code, r²SCAN single point with density of states, 2 runs (8 atoms, 1,620-point k-mesh for the density of states, spin-polarised): 43 s (784 k-points) and 1.9 min (300 k-points) on 16 vCPUs (AMD EPYC)."]}}